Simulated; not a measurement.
{"title": "SiHCl₃(g) → SiHCl₂* + Cl*, at the two atoms of one dimer (bare Si and bare Si) on otherwise H-covered Si(001)-2×1, with one Sn atom just under the site", "sort": "dissociative adsorption", "process": "epitaxy on Si from the vapour, or its doping, pretreatment or contamination", "equation": "SiHCl₃(g) → SiHCl₂* + Cl*", "surface": "H-covered Si(001)-2×1, with one Sn atom just under the site: rows of dimers, eight to a cell. Each dangling bond bears H, except at the reacting site. The site is the two atoms of one dimer (Si and Si), which are bare. What it costs to uncover a site isn't counted. In the equation, * marks a group on the surface.", "molecules": ["trichlorosilane"], "series": [{"series": "dissociative adsorption, as a guest atom changes (reaction: SiHCl₃(g) → SiHCl₂* + Cl*; crystal: Si; face: (001)-2×1; cover of the other sites: H; at the two atoms of one dimer (bare Si and bare Si))", "what_changes": "a guest atom", "here": "with one Sn atom just under the site"}, {"series": "dissociative adsorption, as the reaction changes (crystal: Si; face: (001)-2×1; cover of the other sites: H; a guest atom: with one Sn atom just under the site; at the two atoms of one dimer (bare Si and bare Si))", "what_changes": "the reaction", "here": "SiHCl₃(g) → SiHCl₂* + Cl*"}], "method": {"slab": "The slab has 7 atomic layers, and was built at the bulk's r²SCAN+rVV10 lattice constants. Its lowest two layers are held, as is the underside's ending of H. The top's reconstruction and cover were chosen, and weren't tested against others. For this record DFT relaxed all but the 64 held atoms of the slab's 158 (SnSi₁₁₁H₄₆), in a periodic cell of 15.37 by 15.37 Å at 90° (2.36 nm²) that is 27.5 Å high.", "dft": "Plane-wave PAW DFT in our DFT code, with a cutoff of 510 eV (around which the plane waves fade out), the single k-point (0.25, 0.25), Gaussian smearing of 0.02 eV and a dipole correction. Each gas is one molecule in a box, at the same cutoff. Structures were converged on r²SCAN+rVV10's own forces, to 0.03 eV/Å unless a doubt says otherwise, by our optimiser, in which a learned potential only chooses the next point. Each energy is then a single point with a search for lower electronic states, magnetic ones included. The values in HSE06-D3(BJ), rev-vdW-DF2 and RPBE are such single points on r²SCAN+rVV10's structures, and not those methods' own minima or saddles. RPBE has no dispersion term, so can put a state that dispersion binds, as it does a large adsorbed molecule, far too high.", "search": "Paths were searched with the potential PET-MAD (PET-MAD-S 1.6, learned from r²SCAN without spin), with D3(BJ) added. From 2 choices of reacting atoms it relaxed 112 poses with the bonds half made, tried to climb from 16 of them to saddles, and drove the bonds from 10 other starts, and found 10 paths, repeats included. 4 of the lowest paths were then tried in DFT. The record gives one that runs downhill from the gas if there is one, and otherwise the lowest, preferring those without side reactions. Each saddle has a negative curvature in DFT, and was followed down on both sides. A lower path, or another reaction altogether, may exist. Any barrier between the gas and the path's start wasn't searched for in DFT.", "zero_point_terms": "They are harmonic, from the vibrations of 11 atoms at and around the reacting bonds, with all the others held. Each is for r²SCAN+rVV10's own states, and needn't suit a method whose value is between others.", "warnings": "The optimiser's points go through the program's interface for dynamics, which can warn of a trajectory's energy whenever the search jumps to an unrelated structure. A real change of electronic state at a given structure shows against its single point, and is then listed as a doubt."}, "known_errors": ["This sort of step missed our check against measurements. Against 3 measured activation energies of hydrides' and HCl's sticking on Si(001) and Ge(001), with zero-point terms added and the lowest of our mechanisms for each, r²SCAN+rVV10 was off by 0.33 eV on average (98% of their mean size), and too low in each. On the same structures the error was 0.26 eV (77%) in HSE06-D3(BJ), 0.21 eV (62%) in rev-vdW-DF2, 0.19 eV (57%) in RPBE. An apparent activation energy of sticking is only a rough measure of the saddle's energy from the gas.", "In 94 random steps of this kind, a second search with two to four times the tries found a path more than 0.1 eV lower, or one with no barrier, in 6, where barriers averaged 1.0 eV. Six slower ones hadn't ended, and neither search can find a mechanism that wasn't among its routes.", "On our structures, mostly of non-metals, VASP's single points repeated 133 of r²SCAN+rVV10's barriers to 0.008 eV on average (1% of their mean size), and 159 reaction energies to 0.012 eV (1%). A finer k-mesh moved such values by under 0.01 eV on average (under 1%), and by 0.17 eV at most.", "Energies are electronic ones, extrapolated to no smearing, with no zero-point, thermal or entropy terms and no spin–orbit coupling. They hold for this slab and coverage, and the slab's size wasn't varied for this case."], "reacting_bonds": {"site_and_mechanism": "SiHCl₂ goes to a surface Si atom and Cl to the other", "bonds_to_form": ["Si159–Si11", "Cl160–Si12"], "bonds_to_break": ["Si159–Cl160"]}, "outcome": "One saddle was found on the path.", "values": [{"quantity": "barrier", "definition": "The energy of the saddle less that of the path's start.", "eV": {"r²SCAN+rVV10": 0.19, "HSE06-D3(BJ)": 0.15, "rev-vdW-DF2": 0.2, "RPBE": 0.27}, "agreement": "The slab's 3 methods with dispersion span 0.05 eV, or 26% of r²SCAN+rVV10's value.", "zero_point_term_to_add_eV": {"r²SCAN+rVV10": -0.01}}, {"quantity": "saddle's energy from the gas", "definition": "The energy of the saddle less that of the reactants apart. It's negative where the saddle lies below the gas's level.", "eV": {"r²SCAN+rVV10": -0.2, "HSE06-D3(BJ)": -0.4, "rev-vdW-DF2": -0.19, "RPBE": 0.44}, "agreement": "The slab's 3 methods with dispersion agree on the sign, and span 0.21 eV, or 105% of r²SCAN+rVV10's value. RPBE, without dispersion, has the opposite sign to r²SCAN+rVV10.", "zero_point_term_to_add_eV": {"r²SCAN+rVV10": 0.0}}, {"quantity": "reverse barrier", "definition": "The energy of the saddle less that of the path's end.", "eV": {"r²SCAN+rVV10": 2.22, "HSE06-D3(BJ)": 2.22, "rev-vdW-DF2": 2.06, "RPBE": 2.0}, "agreement": "The slab's 3 methods with dispersion span 0.16 eV, or 7% of r²SCAN+rVV10's value.", "zero_point_term_to_add_eV": {"r²SCAN+rVV10": -0.03}}, {"quantity": "largest rise", "definition": "Each method's own largest rise from one state to a later one, between the reactants and the products, among the states that it calculated. In r²SCAN+rVV10 it's from the path's start to the saddle.", "eV": {"r²SCAN+rVV10": 0.19, "HSE06-D3(BJ)": 0.15, "rev-vdW-DF2": 0.2, "RPBE": 0.44}, "agreement": "The slab's 3 methods with dispersion span 0.05 eV, or 26% of r²SCAN+rVV10's value.", "zero_point_term_to_add_eV": {"r²SCAN+rVV10": -0.01}}, {"quantity": "adsorption energy", "definition": "The energy of the path's start less that of the reactants apart. It's negative where the gas binds, before it reacts. Only places near the reacting sites were searched.", "eV": {"r²SCAN+rVV10": -0.38, "HSE06-D3(BJ)": -0.55, "rev-vdW-DF2": -0.39, "RPBE": 0.16}, "agreement": "The slab's 3 methods with dispersion agree on the sign, and span 0.17 eV, or 45% of r²SCAN+rVV10's value. RPBE, without dispersion, has the opposite sign to r²SCAN+rVV10.", "zero_point_term_to_add_eV": {"r²SCAN+rVV10": 0.01}}, {"quantity": "reaction energy", "definition": "The energy of the path's end less that of the reactants apart. It's negative where the step releases energy. The product is the minimum in which this path ends, and may not be the lowest.", "eV": {"r²SCAN+rVV10": -2.42, "HSE06-D3(BJ)": -2.62, "rev-vdW-DF2": -2.25, "RPBE": -1.57}, "agreement": "The slab's 3 methods with dispersion agree on the sign, and span 0.37 eV, or 15% of r²SCAN+rVV10's value. RPBE, without dispersion, has the same sign as r²SCAN+rVV10.", "zero_point_term_to_add_eV": {"r²SCAN+rVV10": 0.03}}], "rate_constants": {"about": "log₁₀ of rates in s⁻¹ over one saddle at one site, by harmonic transition-state theory. Each takes its method's energies, and r²SCAN+rVV10's quantum vibrations of the atoms that the zero-point terms cover, with those under 50 cm⁻¹ raised to that. The spread is that of the methods with dispersion. It isn't the whole error, since tunnelling, other paths, anharmonic motion and the other atoms' entropy are left out. None is given where a barrier is too low for the theory, or from a molecule that the method binds by under 3kT. They haven't been checked against measurements, and aren't rates of growth or etching.", "tables": [{"of": "From the gas over the saddle. It's for a free site and an ideal gas at 1 Torr, and holds while adsorbed molecules mostly desorb again. None is given where they would mostly fill the site.", "rates": [{"celsius": 400, "log10_per_second": {"r²SCAN+rVV10": 2.0, "HSE06-D3(BJ)": 3.5, "rev-vdW-DF2": 1.9, "RPBE": -2.8}, "spread_in_decades": 1.6}, {"celsius": 600, "log10_per_second": {"r²SCAN+rVV10": 1.9, "HSE06-D3(BJ)": 3.0, "rev-vdW-DF2": 1.8, "RPBE": -1.8}, "spread_in_decades": 1.2}, {"celsius": 800, "log10_per_second": {"r²SCAN+rVV10": 1.8, "HSE06-D3(BJ)": 2.8, "rev-vdW-DF2": 1.8, "RPBE": -1.2}, "spread_in_decades": 1.0}, {"celsius": 1000, "log10_per_second": {"r²SCAN+rVV10": 1.8, "HSE06-D3(BJ)": 2.6, "rev-vdW-DF2": 1.8, "RPBE": -0.7}, "spread_in_decades": 0.8}]}, {"of": "From the path's start over the saddle. The molecule can desorb instead, so this doesn't rank gases by how readily they react.", "rates": [{"celsius": 400, "log10_per_second": {"r²SCAN+rVV10": 10.4, "HSE06-D3(BJ)": 10.7, "rev-vdW-DF2": 10.2, "RPBE": null}, "spread_in_decades": 0.5}, {"celsius": 600, "log10_per_second": {"r²SCAN+rVV10": 10.7, "HSE06-D3(BJ)": 10.9, "rev-vdW-DF2": 10.6, "RPBE": null}, "spread_in_decades": 0.3}, {"celsius": 800, "log10_per_second": {"r²SCAN+rVV10": 10.9, "HSE06-D3(BJ)": 11.1, "rev-vdW-DF2": 10.8, "RPBE": null}, "spread_in_decades": 0.3}, {"celsius": 1000, "log10_per_second": {"r²SCAN+rVV10": 11.0, "HSE06-D3(BJ)": 11.2, "rev-vdW-DF2": 11.0, "RPBE": null}, "spread_in_decades": 0.2}]}, {"of": "Backwards from the path's end over the saddle.", "rates": [{"celsius": 400, "log10_per_second": {"r²SCAN+rVV10": -4.0, "HSE06-D3(BJ)": -4.0, "rev-vdW-DF2": -2.8, "RPBE": -2.4}, "spread_in_decades": 1.2}, {"celsius": 600, "log10_per_second": {"r²SCAN+rVV10": -0.2, "HSE06-D3(BJ)": -0.2, "rev-vdW-DF2": 0.7, "RPBE": 1.1}, "spread_in_decades": 0.9}, {"celsius": 800, "log10_per_second": {"r²SCAN+rVV10": 2.2, "HSE06-D3(BJ)": 2.2, "rev-vdW-DF2": 2.9, "RPBE": 3.2}, "spread_in_decades": 0.7}, {"celsius": 1000, "log10_per_second": {"r²SCAN+rVV10": 3.8, "HSE06-D3(BJ)": 3.8, "rev-vdW-DF2": 4.5, "RPBE": 4.7}, "spread_in_decades": 0.7}]}]}, "notes": ["HSE06-D3(BJ)'s values are less sure, since the program warned of the surface before the step and the path's start (dispersion reference change)."], "states": {"about": "All of these are r²SCAN+rVV10's, unless a key names another method. An atom's number is its place in the cell, and a bonded neighbour is any atom within about 1.3 times the sum of the covalent radii, which at a saddle can be a mere contact. Energies count from the surface before the step, with any arriving gas far away. An imaginary wavenumber is from DFT's curvature along a direction that the optimiser's model gave, so its size is a lower limit. Stiff vibrations are the harmonic ones above 1300 cm⁻¹, of the atoms around the reacting bonds alone. Bader's charges are left out where their basins were doubtful, and on a slab with covalent bonds between like atoms, where their signs can mislead. Löwdin's are on another scale, and are too positive by the electrons that their orbitals miss, as their mean shows. A slab's gap and edges are those of the whole thin slab at its k-points, surface states and underside included, so they aren't the material's own. Those points omit Γ, so they can overstate even the slab's gap, and serve only to compare states. Where a molecule has no bound empty level, its LUMO is a state of its box. The dipole is the whole cell's, and is positive where its positive end is on top.", "in_order": [{"state": "the surface before the step", "is": "a minimum", "bonded_neighbours_Å": {"Si11": "Si12 2.31, Si27 2.38, Sn23 2.59", "Si12": "Si11 2.31, Si28 2.32, Si24 2.35"}, "loewdin_charges_e": {"Si11": -0.17, "Si12": 0.23, "mean of all atoms": 0.04}, "gap_eV": {"r²SCAN+rVV10": 1.2, "HSE06-D3(BJ)": 1.59}, "band_edges_from_the_vacuum_eV": {"r²SCAN+rVV10": {"highest_filled": -5.19, "lowest_empty": -3.99}, "HSE06-D3(BJ)": {"highest_filled": -5.38, "lowest_empty": -3.79}}, "dipole_e_Å": 0.14}, {"state": "the arriving gas", "is": "a molecule of SiHCl₃", "lengths_Å": {"Si159–Cl160": 2.03}, "stiff_vibrations_per_cm": [2303], "bonded_neighbours_Å": {"Si159": "H163 1.47, Cl162 2.03, Cl160 2.03, Cl161 2.03", "Cl160": "Si159 2.03"}, "loewdin_charges_e": {"Si159": 1.09, "Cl160": -0.22, "mean of all atoms": 0.07}, "homo_lumo_gap_eV": {"r²SCAN+rVV10": 7.45, "HSE06-D3(BJ)": 8.21}}, {"state": "the path's start", "is": "a minimum", "energy_eV": -0.38, "lengths_Å": {"Si159–Si11": 3.95, "Cl160–Si12": 3.06, "Si159–Cl160": 2.06}, "stiff_vibrations_per_cm": [2317], "bonded_neighbours_Å": {"Si11": "Si12 2.33, Si27 2.39, Sn23 2.60", "Si12": "Si28 2.33, Si11 2.33, Si24 2.35", "Si159": "H163 1.46, Cl161 2.03, Cl162 2.03, Cl160 2.06", "Cl160": "Si159 2.06"}, "loewdin_charges_e": {"Si11": -0.21, "Si12": 0.24, "Si159": 1.07, "Cl160": -0.19, "mean of all atoms": 0.04}, "gap_eV": {"r²SCAN+rVV10": 1.34, "HSE06-D3(BJ)": 1.75}, "dipole_e_Å": 0.28}, {"state": "the saddle", "is": "a saddle", "energy_eV": -0.2, "lengths_Å": {"Si159–Si11": 3.06, "Cl160–Si12": 2.42, "Si159–Cl160": 2.16}, "angles_deg": {"Cl160–Si159–Si11": 81, "Si159–Cl160–Si12": 103}, "imaginary_wavenumber_per_cm": 98, "stiff_vibrations_per_cm": [2314], "bonded_neighbours_Å": {"Si11": "Si12 2.36, Si27 2.37, Sn23 2.58", "Si12": "Si28 2.33, Si24 2.35, Si11 2.36, Cl160 2.42", "Si159": "H163 1.46, Cl161 2.03, Cl162 2.07, Cl160 2.16", "Cl160": "Si159 2.16, Si12 2.42"}, "loewdin_charges_e": {"Si11": -0.24, "Si12": 0.28, "Si159": 0.99, "Cl160": -0.08, "mean of all atoms": 0.04}, "gap_eV": {"r²SCAN+rVV10": 1.7, "HSE06-D3(BJ)": 2.13}, "dipole_e_Å": 0.16}, {"state": "the path's end", "is": "a minimum", "energy_eV": -2.42, "lengths_Å": {"Si159–Si11": 2.33, "Cl160–Si12": 2.08, "Si159–Cl160": 3.99}, "stiff_vibrations_per_cm": [2219], "bonded_neighbours_Å": {"Si11": "Si159 2.33, Si27 2.35, Si12 2.41, Sn23 2.56", "Si12": "Cl160 2.08, Si28 2.34, Si24 2.36, Si11 2.41", "Si159": "H163 1.48, Cl162 2.05, Cl161 2.06, Si11 2.33", "Cl160": "Si12 2.08"}, "loewdin_charges_e": {"Si11": -0.08, "Si12": 0.38, "Si159": 0.81, "Cl160": -0.24, "mean of all atoms": 0.04}, "gap_eV": {"r²SCAN+rVV10": 1.98, "HSE06-D3(BJ)": 2.43}, "dipole_e_Å": -0.1}]}, "structures": {"about": "Positions in Å of the reacting groups and the atoms that hold them, with the vacuum along +z. The slab is periodic in its plane, so two bonded atoms may be printed a cell apart. The minima and saddles are r²SCAN+rVV10's.", "the path's start": "Si11 8.34 7.91 15.46; Si12 10.50 7.72 14.61; Sn23 7.72 5.84 14.02; Si24 11.42 5.72 13.79; Si27 7.84 9.58 13.83; Si28 11.44 9.66 13.73; Si159 10.76 7.58 18.57; Cl160 12.23 7.77 17.14; Cl161 9.85 5.79 18.34; Cl162 11.64 7.68 20.38; H163 9.80 8.68 18.41", "the saddle": "Si11 8.38 7.91 15.40; Si12 10.63 7.72 14.73; Sn23 7.71 5.84 14.02; Si24 11.43 5.72 13.78; Si27 7.83 9.59 13.82; Si28 11.45 9.66 13.73; Si159 9.66 7.89 18.18; Cl160 11.47 7.81 17.00; Cl161 8.76 6.08 18.29; Cl162 10.64 8.03 20.00; H163 8.94 9.16 18.12", "the path's end": "Si11 8.52 7.88 15.15; Si12 10.91 7.72 14.97; Sn23 7.70 5.75 13.98; Si24 11.43 5.74 13.78; Si27 7.82 9.66 13.79; Si28 11.45 9.64 13.75; Si159 7.89 7.94 17.39; Cl160 11.83 7.70 16.84; Cl161 8.45 6.16 18.25; Cl162 8.80 9.48 18.40; H163 6.43 8.09 17.61"}, "run_times": ["relaxations with the learned potential PET-MAD and D3(BJ) (158 atoms): 49 s on 8 vCPUs (AMD EPYC).", "r²SCAN+rVV10 relaxation in our DFT code, with the learned potential PET-MAD choosing the steps, 6 runs (158 to 163 atoms): 72 to 178 s each on 16 vCPUs (AMD EPYC).", "r²SCAN+rVV10 single point in our DFT code, with a search for lower electronic states, 9 runs (158 to 163 atoms): 163 to 265 s each on 16 vCPUs (AMD EPYC).", "search for the step's paths with the learned potential PET-MAD and D3(BJ) (163 atoms): 2,459 s on 16 vCPUs (AMD EPYC).", "r²SCAN+rVV10 relaxation of a molecule in our DFT code, with the learned potential PET-MAD choosing the steps (5 atoms): 15 s on 8 vCPUs (AMD EPYC).", "r²SCAN+rVV10 single point of a molecule in our DFT code, with a search for lower electronic states (5 atoms): 18 s on 8 vCPUs (AMD EPYC).", "r²SCAN+rVV10 search for saddles and their ends in our DFT code, with the learned potential PET-MAD choosing the steps (163 atoms): 1,709 s on 16 vCPUs (Intel Xeon).", "rev-vdW-DF2 single point of a molecule in our DFT code, with a search for lower electronic states (5 atoms): 12 s on 8 vCPUs (AMD EPYC).", "RPBE single point of a molecule in our DFT code, with a search for lower electronic states (5 atoms): 7 s on 8 vCPUs (AMD EPYC).", "HSE06-D3(BJ) single point of a molecule in our DFT code, with a search for lower electronic states (5 atoms): 16 s on 8 vCPUs (AMD EPYC).", "rev-vdW-DF2 single point in our DFT code, with a search for lower electronic states (158 atoms): 116 s on 16 vCPUs (AMD EPYC).", "RPBE single point in our DFT code, with a search for lower electronic states (158 atoms): 73 s on 16 vCPUs (AMD EPYC).", "HSE06-D3(BJ) single point in our DFT code, with a search for lower electronic states (158 atoms): 24 s on one H200.", "rev-vdW-DF2 single points on 3 structures in our DFT code, with a search for lower electronic states (163 atoms): 388 s on 16 vCPUs (AMD EPYC).", "RPBE single points on 3 structures in our DFT code, with a search for lower electronic states (163 atoms): 263 s on 16 vCPUs (AMD EPYC).", "HSE06-D3(BJ) single points on 3 structures in our DFT code, with a search for lower electronic states (163 atoms): 75 s on one H200.", "r²SCAN+rVV10 force constants by finite differences in our DFT code, 4 runs (158 to 163 atoms): 415 to 1,363 s each on 16 vCPUs (AMD EPYC).", "r²SCAN+rVV10 force constants by finite differences in our DFT code (5 atoms): 65 s on 8 vCPUs (AMD EPYC)."]}